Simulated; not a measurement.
{"formula": "Tl2SiSeS2", "space_group": "P-1", "property": "band gap under pressure", "method": {"name": "r²SCAN+rVV10, from cells of slightly less and more volume with the shape and atoms relaxed, at 0 K", "program": "our DFT code", "known_error": "In our tests of r²SCAN on nine mostly stiff crystals without moments, the gap's dE/d ln V was on average 1.0 eV from the measured one and its dE/dP 7 meV per GPa, though a soft crystal's error per GPa can be many times that."}, "notes": ["The slopes leave out spin–orbit coupling, which can change them.", "The remaining notes are on the crystal's structure and ground state.", "The gap in r²SCAN+rVV10 is typically 20 to 30% too narrow, by our tests.", "With spin–orbit coupling a gap in r²SCAN+rVV10 is usually too narrow, so it needn't be nearer the real one than the gap without."], "values": {"gap_slope_with_pressure_meV_per_GPa": -146, "gap_slope_with_log_volume_eV": 3.1, "least_direct_gap_slope_with_log_volume_eV": 3.58, "hydrostatic_bulk_modulus_GPa": 21.2}, "structure": {"cell": {"a": 6.752, "b": 6.597, "c": 8.323, "alpha": 90.84, "beta": 68.14, "gamma": 70.5}, "sites": [["Tl", "2i", 0.1197, 0.0547, 0.1588], ["Tl", "2i", 0.2509, 0.2958, 0.6129], ["Si", "2i", 0.4307, 0.4511, 0.178], ["Se", "2i", 0.2445, 0.7075, 0.4157], ["S", "2i", 0.2543, 0.5153, 0.0004], ["S", "2i", 0.5039, 0.8682, 0.7722]], "relaxed_in": "r²SCAN+rVV10", "starting_structure": "a calculated one from the Open Quantum Materials Database"}, "ground_state": {"method": "r²SCAN+rVV10", "program": "our DFT code", "energy_above_hull_meV_per_atom": 0, "band_gap_eV": 2.02, "band_gap_with_spin_orbit_eV": 1.9, "magnetic_order": "none"}, "repeats": [{"of": "a calculation under pressure", "report": ["This is VASP's calculation of the response to pressure, in r²SCAN+rVV10, after the crystal was relaxed again.", "Under pressure: with 2% less and more volume (steps of 0.02 in ln V), and the shape and atoms relaxed, the pressure changes by +0.45 and −0.40 GPa, which is a bulk modulus of 21.3 GPa.", "The r²SCAN+rVV10 gap changes by −62 meV when squeezed and by +60 meV when stretched, so dE/d ln V is 3.05 eV and dE/dP is −143.5 meV per GPa.", "The least direct gap changes by −72 meV when squeezed and by +68 meV when stretched, so its dE/d ln V is 3.52 eV and its dE/dP is −165.2 meV per GPa.", "To allow for noise, this repeat takes a kink 1.5 times as large as a first run would. It may leave a strained cell's shape less fully relaxed, and doesn't refine its search for the band edges."], "run_times": {"this_calculation": ["The learned potential PET-OMat, finite-difference Hessian to precondition DFT's relaxation, 6 runs (12 atoms): 8 to 11 s each on 4 vCPUs (AMD EPYC), summing to 58 s."]}}], "notes_on_the_results": {"notes": ["With 2% less and more volume (steps of 0.02 in ln V), and the shape and atoms relaxed, the pressure changes by +0.45 and −0.40 GPa, which is a bulk modulus of 21.2 GPa. Each 1% of volume changes a by 0.32%, b by 0.50% and c by 0.26%, and the angles too.", "The r²SCAN+rVV10 gap changes by −62 meV when squeezed and by +62 meV when stretched, so dE/d ln V is 3.10 eV and dE/dP is −146.2 meV per GPa.", "The least direct gap changes by −73 meV when squeezed and by +70 meV when stretched, so its dE/d ln V is 3.58 eV and its dE/dP is −168.9 meV per GPa."]}, "run_times": {"this_property": ["Our DFT code, r²SCAN+rVV10 relaxation in a fixed cell, 11 runs (12 atoms, 120 k-points): from 7 s (1 step) to 71 s (4 steps) on 16 vCPUs, summing to 6.5 min.", "Our DFT code, r²SCAN+rVV10 single point with band energies, 3 runs (12 atoms, 36 k-points): from 5 s (bands at 76 k-points) to 12 s (bands at 97 k-points) on 16 vCPUs, summing to 27 s.", "Together these used 1.8 vCPU-hours."]}}